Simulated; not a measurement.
{"subject": "Diffusion of one Ru adatom at a B step (with a triangular microfacet), with Zn in every third site of its edge, of Ru(0001)", "series": ["Ru adatoms at a B step (with a triangular microfacet) of Ru(0001), with a solute in its edge, in which the solute changes"], "substrate": "The cell has Ru₁₀₇Zn and one adatom, in 8.07 × 19.12 Å at 90°, and is 24.6 Å high. It was cut from the hcp crystal (a = 2.691 Å in PBEsol, and r²SCAN+rVV10's c/a of 1.577), with close-packed rows along x, and its lowest 54 atoms are held. The slab is the vicinal (1 0 -1 8) face, whose straight steps have no kinks and lie only four or five rows apart. The added element's arrangement is a chosen model, and wasn't compared with others, such as mixed, clustered or misfitted ones. The clean slab was relaxed in each semilocal method, also from one random shake, which found nothing lower by over 0.02 eV. No other reconstruction was tried, whatever the real face does.", "method": {"PBEsol": "Plane-wave PAW in the DFT code, with a cutoff of 420 eV (the middle of a smooth one), 4 × 2 k-points shifted off Γ, Gaussian smearing of 0.15 eV extrapolated to zero, and a dipole correction. Spin is collinear, with a free moment. Each site and saddle is converged to 0.03 eV/Å on DFT's own forces, and each saddle's DFT curvature along its path is negative or nearly zero, unless a doubt says otherwise. Forces had an SCF tolerance of 1e-6 eV an atom, which is looser than the default. Each energy had the default, and the program's search for lower electronic states. In a magnetic slab that search keeps the order of the slab's moments.", "r²SCAN+rVV10": "Converged in the same way at its own lattice constant (+0.2%), with a cutoff of 450 eV. Its points began at PBEsol's, and it had no search of its own for other sites or paths.", "RPBE": "Converged in the same way at its own lattice constant (+1.6%), with a cutoff of 420 eV. Its points began at PBEsol's, and it had no search of its own for other sites or paths.", "search": "The learned potential PET-MAD-S v1.6.0 and then PET-OMAD-S v1.0.0, corrected to this case's 48 PBEsol points, proposed the structures. From 31 unlike places it found 16 sites and traced 22 paths between sites, and 6 exchanges with one surface atom, of which DFT followed the lowest if it came within about 0.6 eV of the hops. Every energy here is DFT's, but which sites a saddle joins, and the stability of each point in other directions, rest on that corrected potential.", "left_out": "The energies have no zero-point or thermal part, and no spin–orbit coupling. The cell is neutral, and the surface has no defects but those named."}, "known_errors": ["Against 5 measured barriers along steps, r²SCAN+rVV10's median error is 35% (0.27 eV), and against 10 measured Ehrlich–Schwoebel barriers it is 0.15 eV (120% of their mean size), with 0.68 eV the worst. PBEsol's are 39% and 136%, and RPBE's 30% and 98%. Always guessing the median measured value would err by 18% and 0.05 eV (44%), so both miss our marks. It was noticed afterwards that one measured descent probably counts from a trap at the step's brink. Counted so, r²SCAN+rVV10's median error falls to 0.10 eV (85%), which still misses. Real steps have kinks, at which descent can be easier. On flat faces, mostly of metals, r²SCAN+rVV10's barriers have a median error of 26% against 87 measurements, which misses our mark of 20%.", "Against 26 measured adsorption energies of metal atoms, nearly all on metals, r²SCAN+rVV10's median error is 26% (0.53 eV; always guessing the measured median gives 15%), and it binds too strongly in 21. That misses our mark of 10%.", "A harder search from other starts, begun on another potential, was made for 7 random cases of this sort (1 slower one had not ended, and may do worse). It changed none of 27 barriers by over 0.03 eV, and 1 more had a value in only one of the searches. Rearranged structures are only met by chance, and it met one over 0.1 eV below the usual search's lowest in none of those cases.", "In 4 random cases at steps, one more layer with a finer k-mesh and more vacuum changed barriers by a mean of 0.02 eV (4% of their mean size) and at most 0.05 eV, and adsorption energies by a mean of 0.01 eV (1% or less of their mean size) and at most 0.01 eV. It changed one case's Ehrlich–Schwoebel barriers by more, from +0.09 to -0.06 eV by a hop, and from -0.07 to -0.16 by exchange. Wider terraces weren't tried. "], "meanings": "An adsorption energy is from the clean slab and the free atom, and is negative where the atom binds. The terrace's hop runs along the step, between the first and second rows behind the edge's own. A barrier for descending counts from the lowest site at the brink, or from the terrace's if the brink has none. An Ehrlich–Schwoebel barrier is the descent's saddle less that of the terrace's hop. In an exchange the adatom takes the place of an atom of the edge, and pushes it out to the step's foot. Exchange on the terrace and along the foot isn't covered, though on some (100) faces it is the terrace's easier move.", "doubts": ["Some of these results are doubtful; see the notes after them."], "energies_eV": {"barrier for hopping along the step's foot": {"PBEsol": 0.999, "r²SCAN+rVV10": 0.907, "RPBE": 0.894}, "barrier for descending by a hop": {"PBEsol": 0.827, "r²SCAN+rVV10": 0.784, "RPBE": 0.667}, "energy at the step's foot, from the terrace": {"PBEsol": -0.606, "r²SCAN+rVV10": -0.607, "RPBE": -0.404}, "adsorption energy at the step's foot": {"PBEsol": -6.812, "r²SCAN+rVV10": -5.805, "RPBE": -5.149}}, "not_found": ["The barrier for descending by exchange isn't given in PBEsol, r²SCAN+rVV10 and RPBE. Its saddle lies 0.21, 0.19 and 0.19 eV above the lowest site, but it begins at another site, and in PBEsol the lowest way to there that was traced takes about 0.42 eV."], "agreement_between_methods": ["The barrier for hopping along the step's foot spans 0.105 eV among these 3 methods, or 11% of their mean size.", "The adsorption energy at the step's foot spans 1.663 eV among these 3 methods, or 28% of their mean size.", "They agree on the sign of each energy that more than one of them gives."], "rates_per_second": {"about": "At 25, 100, 250 and 400 °C, for crossing one copy of that saddle from the site that its barrier counts from, by transition-state theory with no tunnelling or recrossing. Every method takes PBEsol's prefactors, which treat the adatom alone, on a held slab, as a quantum harmonic oscillator. The prefactors haven't been checked against measurements, and an error of 0.1 eV in a barrier changes a rate 49-fold at 25 °C and 5.6-fold at 400 °C.", "hopping on the terrace": {"prefactor": "3.4e12, 3.4e12, 3.4e12, 3.4e12 (from vibrations of 3.5, 3.7 and 6.7 THz at the site, and 4.2 and 6.2 THz across the saddle)", "PBEsol": "3.3e-2, 2.2e1, 3.5e4, 2.1e6", "r²SCAN+rVV10": "9.6e1, 1.3e4, 3.3e6, 7.2e7", "RPBE": "3.0e-1, 1.3e2, 1.2e5, 5.6e6", "fastest_over_slowest": "2.9e3, 5.9e2, 94, 34"}, "hopping along the step's foot": {"prefactor": "1.5e12, 1.5e12, 1.5e12, 1.5e12 (from vibrations of 1.9, 3.5 and 6.1 THz at the site, and 4.7 and 5.8 THz across the saddle)", "PBEsol": "1.9e-5, 4.8e-2, 3.5e2, 4.9e4", "r²SCAN+rVV10": "6.9e-4, 8.3e-1, 2.7e3, 2.4e5", "RPBE": "1.1e-3, 1.2e0, 3.6e3, 3.0e5", "fastest_over_slowest": "60, 26, 10, 6.1"}, "descending by a hop": {"prefactor": "2.8e12, 2.8e12, 2.8e12, 2.8e12 (from vibrations of 3.3, 3.4 and 6.6 THz at the site, and 4.1 and 6.5 THz across the saddle)", "PBEsol": "3.0e-2, 1.9e1, 3.1e4, 1.8e6", "r²SCAN+rVV10": "1.6e-1, 7.3e1, 7.9e4, 3.8e6", "RPBE": "1.5e1, 2.8e3, 1.1e6, 2.9e7", "fastest_over_slowest": "5.1e2, 1.4e2, 35, 16"}}, "sites_and_saddles_in_PBEsol": {"terrace site": {"nearest_neighbours_A": "1 Ru at 2.34, 2 Ru at 2.37", "distance_beyond_the_edge's_row_A": -3.71, "height_over_the_edge's_row_A": 1.74, "most_displaced_atom_of_the_slab": "Ru, by 0.18 Å", "adatom's_Bader_charge_e": -0.06, "adatom's_Hirshfeld_moment_muB": 0.0, "change_in_the_work_function_eV": -0.27, "atoms_around_the_adatom_A": "Ru 0.00 0.00 0.00; Ru 0.00 1.98 -1.24; Ru -1.46 -0.52 -1.80; Ru 1.46 -0.52 -1.80; Ru 2.70 1.80 -1.32; Ru -2.70 1.80 -1.32; Ru 0.00 -2.74 -2.35; Ru 0.00 0.78 -3.66"}, "saddle on the terrace": {"nearest_neighbours_A": "1 Ru at 2.28, 1 Ru at 2.29, 1 Ru at 2.63", "distance_beyond_the_edge's_row_A": -3.22, "height_over_the_edge's_row_A": 1.72, "most_displaced_atom_of_the_slab": "Ru, by 0.30 Å", "adatom's_Bader_charge_e": -0.06, "adatom's_Hirshfeld_moment_muB": 0.0, "change_in_the_work_function_eV": -0.24, "adatom's_rough_share_of_the_motion_along_the_path": 0.89, "atoms_around_the_adatom_A": "Ru 0.00 0.00 0.00; Ru -1.03 1.54 -1.33; Ru 0.58 -1.09 -1.93; Ru 1.82 1.37 -1.32; Ru -2.22 -0.95 -1.90; Ru 0.46 3.57 -0.94; Ru -0.87 0.30 -3.72; Ru 3.20 -0.92 -1.92; Ru -3.60 1.33 -1.43; Ru -0.87 -3.21 -2.46; Ru 0.44 2.56 -3.24; Ru 1.80 0.29 -3.75"}, "site at the brink": {"energy_over_the_terrace_site_eV": 0.332, "nearest_neighbours_A": "3 Ru at 2.36", "distance_beyond_the_edge's_row_A": -1.41, "height_over_the_edge's_row_A": 1.74, "most_displaced_atom_of_the_slab": "Ru, by 0.16 Å", "adatom's_Bader_charge_e": -0.07, "adatom's_Hirshfeld_moment_muB": 0.0, "change_in_the_work_function_eV": -0.23, "atoms_around_the_adatom_A": "Ru 0.00 0.00 0.00; Ru 0.04 1.89 -1.41; Ru 1.46 -0.51 -1.79; Ru -1.44 -0.51 -1.80; Ru -2.57 1.77 -1.36; Zn 2.79 1.82 -1.22; Ru 0.04 -2.69 -2.34; Ru 0.05 0.78 -3.67"}, "saddle of the descent by a hop": {"energy_over_the_terrace_site_eV": 1.159, "nearest_neighbours_A": "2 Ru at 2.26", "distance_beyond_the_edge's_row_A": 0.84, "height_over_the_edge's_row_A": 1.52, "most_displaced_atom_of_the_slab": "Ru, by 0.16 Å", "adatom's_Bader_charge_e": -0.04, "adatom's_Hirshfeld_moment_muB": 0.48, "cell's_moment_muB": 0.56, "change_in_the_work_function_eV": -0.23, "adatom's_rough_share_of_the_motion_along_the_path": 0.93, "atoms_around_the_adatom_A": "Ru 0.00 0.00 0.00; Ru 1.45 -0.49 -1.66; Ru -1.45 -0.49 -1.66; Ru 0.00 -2.65 -2.10; Ru 0.00 0.88 -3.38; Zn -4.04 -0.44 -1.51"}, "saddle of the descent by exchange, whose barrier isn't given": {"energy_over_the_terrace_site_eV": 0.539, "nearest_neighbours_A": "2 Ru at 2.36, 1 Zn at 2.43", "distance_beyond_the_edge's_row_A": -0.92, "height_over_the_edge's_row_A": 1.39, "most_displaced_atom_of_the_slab": "Zn, by 1.04 Å, with its neighbours 1 Ru at 2.43, 2 Ru at 2.53 Å", "adatom's_Bader_charge_e": -0.14, "adatom's_Hirshfeld_moment_muB": 0.19, "cell's_moment_muB": 0.25, "change_in_the_work_function_eV": -0.17, "adatom's_rough_share_of_the_motion_along_the_path": 0.43, "atoms_around_the_adatom_A": "Ru 0.00 0.00 0.00; Ru -1.41 -1.01 -1.60; Ru 1.41 -1.01 -1.60; Zn 0.00 2.27 -0.87; Ru -2.72 1.19 -1.10; Ru 2.72 1.19 -1.10; Ru 0.00 0.27 -3.43; Ru 0.00 -3.27 -2.13; Ru -1.39 2.56 -2.97; Ru 1.39 2.56 -2.97"}, "site at the step's foot": {"energy_over_the_terrace_site_eV": -0.606, "nearest_neighbours_A": "1 Ru at 2.47, 2 Ru at 2.48, 2 Ru at 2.65", "distance_beyond_the_edge's_row_A": 2.39, "height_over_the_edge's_row_A": -0.12, "most_displaced_atom_of_the_slab": "Ru, by 0.11 Å", "adatom's_Bader_charge_e": -0.06, "adatom's_Hirshfeld_moment_muB": 0.0, "change_in_the_work_function_eV": -0.06, "atoms_around_the_adatom_A": "Ru 0.00 0.00 0.00; Ru 0.00 -1.06 -2.23; Ru -1.39 1.24 -1.64; Ru 1.39 1.23 -1.64; Ru -1.27 -2.29 -0.41; Ru 1.28 -2.29 -0.41; Ru -2.71 -1.01 -2.18; Ru 2.72 -1.01 -2.18; Ru 0.00 3.55 -1.20; Ru 0.00 0.96 -3.89"}, "saddle along the step's foot": {"energy_over_the_terrace_site_eV": 0.393, "nearest_neighbours_A": "1 Ru at 2.32, 1 Zn at 2.42, 1 Ru at 2.62, 1 Ru at 2.63", "distance_beyond_the_edge's_row_A": 2.13, "height_over_the_edge's_row_A": -0.03, "most_displaced_atom_of_the_slab": "Zn, by 0.40 Å", "adatom's_Bader_charge_e": -0.09, "adatom's_Hirshfeld_moment_muB": 0.0, "change_in_the_work_function_eV": -0.1, "adatom's_rough_share_of_the_motion_along_the_path": 0.9, "atoms_around_the_adatom_A": "Ru 0.00 0.00 0.00; Ru 0.00 1.52 -1.75; Zn 0.00 -2.41 -0.15; Ru -1.30 -0.75 -2.15; Ru 1.30 -0.75 -2.15; Ru -2.73 -2.06 -0.41; Ru 2.73 -2.06 -0.41; Ru -2.69 1.51 -1.74; Ru 2.69 1.51 -1.74; Ru 0.00 -3.05 -2.76"}}, "clean_surface": {"work_function_eV": {"PBEsol": 4.83, "r²SCAN+rVV10": 4.81, "RPBE": 4.53}, "largest_Hirshfeld_moment_of_an_atom_muB": {"PBEsol": 0.0, "r²SCAN+rVV10": 0.92, "RPBE": 0.0}}, "free_atom": {"moment_muB": {"PBEsol": 4.0, "r²SCAN+rVV10": 4.0, "RPBE": 4.0}}, "notes_on_the_results": {"doubts": ["For the saddle on the terrace, the program warned in r²SCAN+rVV10 that a lower magnetic order may exist.", "For the terrace site, saddle on the terrace, saddle of the descent by a hop, site at the step's foot and saddle along the step's foot, the program warned in r²SCAN+rVV10 that it couldn't confirm the electronic state as the lowest.", "The methods give the adatom unlike spins at its lowest site, with 0.0 μB in PBEsol, 1.7 μB in r²SCAN+rVV10 and 0.0 μB in RPBE.", "The clean slab is magnetic in r²SCAN+rVV10 (up to 0.92 μB on an atom), but not in PBEsol and RPBE. That magnetism may be an error of the functional, which its values then carry."]}, "run_times": ["r²SCAN+rVV10 relaxation of a bulk metal in the DFT code (2 atoms): 12 s on 8 vCPUs (AMD EPYC).", "r²SCAN+rVV10 relaxation of a clean slab (108 atoms): 7,312 s on 16 vCPUs (AMD EPYC).", "PBEsol relaxation of a bulk metal in the DFT code (2 atoms): 8 s on 8 vCPUs (AMD EPYC).", "PBEsol relaxation of a clean slab, 2 runs (108 atoms): 419 to 816 s each on 16 vCPUs (AMD EPYC, Intel Xeon).", "search for sites and paths on the learned potential PET-MAD-S v1.6.0 (109 atoms): 1,122 s on 8 vCPUs (AMD EPYC).", "PBEsol single points that steer the search in the DFT code, 11 runs (109 atoms): 282 to 821 s each on 16 vCPUs (AMD EPYC, Intel Xeon).", "search for sites and paths on the learned potential PET-OMAD-S v1.0.0, corrected to the DFT points so far, 6 runs (109 atoms): 281 to 1,033 s each on 8 vCPUs (AMD EPYC).", "PBEsol points that settle a minimum, and its search for lower states, in the DFT code, 3 runs (109 atoms): 639 to 1,409 s each on 16 vCPUs (AMD EPYC, Intel Xeon).", "PBEsol points that settle a saddle, and its search for lower states, in the DFT code, 5 runs (109 atoms): 1,082 to 2,918 s each on 16 vCPUs (AMD EPYC, Intel Xeon).", "PBEsol single point of a clean slab, with the search for lower states, in the DFT code (108 atoms): 1,484 s on 16 vCPUs (Intel Xeon).", "PBEsol states of a free atom in the DFT code (1 atoms): 14 s on 8 vCPUs (AMD EPYC).", "PBEsol single points for the adatom's vibrations in the DFT code, 6 runs (109 atoms): 336 to 1,083 s each on 16 vCPUs (AMD EPYC, Intel Xeon).", "r²SCAN+rVV10 single point of a clean slab, with the search for lower states, in the DFT code (108 atoms): 6,971 s on 16 vCPUs (AMD EPYC).", "r²SCAN+rVV10 states of a free atom in the DFT code (1 atoms): 40 s on 8 vCPUs (AMD EPYC).", "r²SCAN+rVV10 points that settle a minimum, and its search for lower states, in the DFT code, 3 runs (109 atoms): 1,609 to 5,460 s each on 32 vCPUs (AMD EPYC).", "r²SCAN+rVV10 points that settle a saddle, and its search for lower states, in the DFT code, 5 runs (109 atoms): 2,940 to 7,499 s each on 32 vCPUs (AMD EPYC).", "RPBE relaxation of a bulk metal in the DFT code (2 atoms): 8 s on 8 vCPUs (AMD EPYC).", "RPBE relaxation of a clean slab, 2 runs (108 atoms): 318 to 826 s each on 16 vCPUs (AMD EPYC).", "RPBE single point of a clean slab, with the search for lower states, in the DFT code (108 atoms): 549 s on 16 vCPUs (AMD EPYC).", "RPBE states of a free atom in the DFT code (1 atoms): 16 s on 8 vCPUs (AMD EPYC).", "RPBE points that settle a minimum, and its search for lower states, in the DFT code, 3 runs (109 atoms): 576 to 1,275 s each on 16 vCPUs (AMD EPYC, Intel Xeon).", "RPBE points that settle a saddle, and its search for lower states, in the DFT code, 5 runs (109 atoms): 749 to 1,709 s each on 16 vCPUs (AMD EPYC, Intel Xeon).", "PBEsol single points that steer the search in the DFT code (109 atoms): 13 s on one H100.", "PBEsol points that settle a saddle, and its search for lower states, in the DFT code (109 atoms): 57 s on one H100."]}